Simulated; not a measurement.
{"formula": "CuHg2AlS4", "space_group": "I-4", "property": "band gap under pressure", "method": {"name": "r²SCAN, from cells of slightly less and more volume with the shape and atoms relaxed, at 0 K", "program": "dft", "known_error": "In our tests of r²SCAN on nine mostly stiff crystals without moments, the gap's dE/d ln V was on average 1.0 eV from the measured one and its dE/dP 7 meV per GPa, though a soft crystal's error per GPa can be many times that."}, "notes": ["The slopes leave out spin–orbit coupling, which can change them.", "The remaining notes are on the crystal's structure and ground state.", "r²SCAN puts Cu's and Ag's filled d levels too high, so such a compound's gap is typically 0.6 to 1.1 eV too narrow, and can close."], "structure": {"cell": {"a": 5.647, "c": 10.941}, "sites": [["Cu", "2a", 0, 0, 0], ["Hg", "2b", 0, 0, 0.5], ["Hg", "2c", 0, 0.5, 0.25], ["Al", "2d", 0, 0.5, 0.75], ["S", "8g", 0.2056, 0.2531, 0.8745]], "relaxed_in": "r²SCAN", "starting_structure": "a calculated one from the Alexandria database"}, "values": {"gap_slope_with_pressure_meV_per_GPa": 49.9, "gap_slope_with_log_volume_eV": -3.55, "least_direct_gap_slope_with_log_volume_eV": -3.55, "hydrostatic_bulk_modulus_GPa": 71.2}, "ground_state": {"method": "r²SCAN", "program": "dft", "energy_above_hull_meV_per_atom": 16, "band_gap_eV": 0.5, "band_gap_with_spin_orbit_eV": 0.47, "magnetic_order": "none"}, "notes_on_the_results": {"notes": ["With 2% less and more volume (steps of 0.02 in ln V), and the shape and atoms relaxed, the pressure changes by +1.49 and −1.36 GPa, which is a bulk modulus of 71.2 GPa. Each 1% of volume changes a by 0.30% and c by 0.39%.", "The r²SCAN gap changes by +71 meV when squeezed and by −71 meV when stretched, so dE/d ln V is −3.55 eV and dE/dP is 49.9 meV per GPa.", "The gap stays direct, so the least direct gap has nearly the same slope."]}, "run_times": {"this_property": ["r²SCAN relaxation in a fixed cell, 5 runs (8 atoms, 245 k-points): from 6 s (1 step) to 27 s (3 steps) on 16 vCPUs, summing to 69 s.", "r²SCAN single point with band energies, 3 runs (8 atoms, 128 k-points, bands at 44 k-points): 12 to 14 s each on 4 vCPUs (AMD EPYC), summing to 38 s.", "Together these used 21 vCPU-minutes."]}}